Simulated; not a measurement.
{"formula": "LiSb(BO3)2", "space_group": "P2_1/c", "property": "refractive index and optical absorption", "method": {"name": "r²SCAN by independent particles, moved to HSE06's gap, without excitons, local fields, phonons or spin–orbit coupling", "program": "dft", "known_error": "In our tests on 54 crystals with direct gaps over 1.2 eV, it missed the refractive index measured below the gap by 3% on average, while Abbe numbers were about a quarter too high, and absorption near the edge was often only half the measured."}, "notes": ["If p, d or f levels of Sb form a band edge, spin–orbit coupling mixes them, which can brighten a weak or forbidden transition, though not one that parity forbids, and can shrink the spread between polarisations.", "Coordinates of k are in the reciprocal axes of the conventional cell.", "The remaining notes are on the crystal's structure and ground state.", "The gap in r²SCAN is typically 20 to 30% too narrow, by our tests."], "values": {"refractive_index_at_long_wavelengths": 1.73, "electronic_permittivity": 2.99, "refractive_index_at_589_nm": 1.75, "refractive_index_at_589_nm_by_polarisation": {"along b": 1.71, "at 13° from a": 1.76, "at 15° from c": 1.78}, "birefringence_at_long_wavelengths": 0.073, "birefringence_at_589_nm": 0.077, "abbe_number": 57, "onset_of_direct_absorption_at_1_per_μm_eV": 5.74, "onset_above_band_gap_eV": 0.26, "onset_of_direct_absorption_at_10_per_μm_eV": 6.24, "direct_absorption_at_589_nm_per_μm": 0, "efficiency_of_an_ideal_solar_cell_0.5_μm_thick_by_direct_absorption_percent": 0.0}, "structure": {"cell": {"a": 4.485, "b": 5.71, "c": 8.7, "beta": 117.87}, "sites": [["Li", "2a", 0, 0, 0], ["Sb", "2d", 0.5, 0, 0.5], ["B", "4e", 0.229, 0.1381, 0.7396], ["O", "4e", 0.0741, 0.6785, 0.9058], ["O", "4e", 0.264, 0.2027, 0.9004], ["O", "4e", 0.5014, 0.5491, 0.7742]], "relaxed_in": "r²SCAN", "starting_structure": "a calculated one from the Open Quantum Materials Database"}, "ground_state": {"method": "r²SCAN", "program": "dft", "energy_above_hull_meV_per_atom": 39, "magnetic_order": "none"}, "notes_on_the_results": {"notes": ["Every transition is moved up by 1.18 eV, which makes the least direct gap 5.55 eV, as in HSE06. The band gap in HSE06 is 5.48 eV, and without phonons nothing is absorbed between the two.", "The transition across r²SCAN's least direct gap, at the zone-boundary point k = (0.5, 0, 0), is forbidden or nearly so: its Kane energy 2|p|²/m is under 0.01 eV. The first transition at that point whose mean Kane energy is 1 eV or more lies 1.79 eV higher.", "Some polarisation reaches 1 per μm at 5.67 eV, and at 5.83 eV all of them do, a spread of 0.16 eV. The first polarisation lies along b and the last nearly perpendicular to the bc plane, 90° apart.", "Up to 13 eV, the mean ε₂, smoothed by 0.1 eV, has peaks of 1.2 at 6.6 eV, 1.4 at 7.5 eV, 1.6 at 8.7 eV and 4.0 at 12.7 eV.", "The onsets share the error of HSE06's gap. In our tests on crystals other than halides to which it gave 4 to 6 eV, HSE06 missed 14 measured band gaps by 0.4 eV on average, nearly always too narrow, and 28 edges of absorption by as much, either way."]}, "run_times": {"this_property": ["HSE06 single point with band energies (20 atoms, 30 k-points, bands at 8 k-points): 13 s on 16 vCPUs (Intel Xeon).", "r²SCAN single point with independent-particle optics (20 atoms, 90 k-points, 45-point k-mesh for the optics, 109 bands, k·p interpolation between the k-points): 66 s on 4 vCPUs (Intel Xeon).", "r²SCAN single point with independent-particle optics (20 atoms, 90 k-points, 1 k-point for the optics, 31 empty bands): 15 s on 4 vCPUs (Intel Xeon).", "Together these used 8.9 vCPU-minutes."]}}